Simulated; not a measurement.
{"film": "amorphous InGaZnO₄ of low density (4.75 g/cm³)", "defect": "one H in an oxygen vacancy", "method": "Plane-wave PAW DFT in VASP 6.6.1, with the potentials In_d, Ga_d_GW, Zn, O and H, at 450 eV, in a periodic amorphous cell of about 72 metal atoms, made self-consistent at the one k-point (¼, ¼, ¼). Each run begins with a rough one in PBEsol, which in a charged cell gives a BRMIX warning, as it starts from neutral atoms. Every run is a single point at a structure that r²SCAN relaxed in our DFT code, in a cell that a learned potential had quenched. A defect's structure is a minimum from a search about one site. It needn't be the lowest there, nor its charge the stable one. The cell has one defect for about 100 O, and a uniform background cancels any charge. Its O are matched to the perfect film's by the least movement, which also names any vacant site, and a distance from the defect is from the nearest of that site and its H. r²SCAN and LAK are meta-GGAs, and HSE06 is a screened hybrid. A shift is a core electron's binding energy, as XPS sees it, less its element's mean in the perfect cell. An initial-state shift has no hole, and is that of the depth of r²SCAN's 1s level, for the metals too. A shift with the hole comes from the cost in total energy of taking an electron from one atom's O 1s, In 3d, Ga 2p or Zn 2p shell and out of the cell, while the valence electrons relax, without spin, and the atoms and the other core electrons are held. That cost less the 1s level's depth is set against its mean over eight O, or two atoms of that metal, drawn at random from the perfect cell, and the difference is added to the initial-state shift. A defect's cell is aligned with the perfect one on the levels of the half of the atoms that lie furthest from the defect. The atoms described are any hydroxyl's O, the nearest metal to any H on metal and, where electrons are trapped, the nearby metal or pair of metals whose spheres gain most s electrons in r²SCAN. Beside an H, those must also match the metals that hold the electrons in our DFT code. If that leaves no O or no metal, the most changed one is added, which is that within 4 Å whose 1s level the defect moves most, up or down. In, Ga and Zn count as bonded to O within 2.65, 2.35 and 2.5 Å, and to H within 2.45, 2.2 and 2.25, and H to O within 1.3.", "film's_making": "The film is modelled by 8 cubic, periodic and stoichiometric cells of 168 atoms, with no surface and no hydrogen of their own. A learned potential cooled each from a melt, at 10 K/ps from 1,900 to 700 K, in a swollen box that it then released, which left it less dense, with wider voids. r²SCAN relaxed the cells to zero pressure, though a cube keeps a shear stress of about 1 GPa, and aged them: it put a vacancy (neutral, and +2) or a proton at each O, or a hydride beside each metal atom, relaxed, undid that and relaxed again, and kept any form that was over 0.04 eV lower with no O–O or metal–metal bond. A wider search can still find lower ones. A sputtered or ALD film isn't made so, and its structure may differ.", "known_errors": "An initial-state shift can have the wrong sign beside a defect: in our first 450 or so defects, r²SCAN's hole added 0.4 to 1.0 eV at a hydroxyl, and took 0.3 to 1.0 eV from a metal with trapped electrons, 0.2 ± 0.1 from a hydride's metal and 0.1 ± 0.2 from an O beside a vacancy. Beside a charged defect that was alone, with no free carriers, the shifts would be roughly 0.2 eV higher for each positive charge and lower for each negative one, which can be 100% of them, and that isn't added. The few drawn atoms leave the zero of the shifts with a hole unsure by about 0.04 eV, or 8% of a shift of 0.5 eV. In five defects' cells, a cutoff of 600 eV or four k-points moved r²SCAN's shifts by at most 0.01 eV, or 2% of their mean size. Between gases, such shifts were within about 5% of those of PySCF with all electrons, though each metal had only two or three gases. No larger cell was tried, and no second code has repeated a film.", "lab_check": "Against hydroxyls' measured O 1s shifts in eight crystalline hydroxides and oxyhydroxides, r²SCAN's were 14% (0.16 eV) off on average, mostly too small, which passes our bar of 25%. LAK's and HSE06's were 12% off. In amorphous InGaZnO₄, ZnGa₂O₄ and ZnAl₂O₄, seven separations of O 1s from a metal's line, less the same in that metal's own oxide, were 92% (0.23 eV) off in r²SCAN, which misses that bar, though the sources themselves scatter by 0.1 to 0.3 eV. The shifts of metal–metal bonds in GaSe and InSe had the right sign and were 33% too small, but are too few for a test. No shift at a vacancy or a hydride was checked.", "series": "XPS shifts: single H atoms in oxygen vacancies in amorphous InGaZnO₄ of low density (4.75 g/cm³)", "cell": {"name": "cell 7, site 149", "atoms_with_no_defect": "In24 Ga24 Zn24 O96", "side_Å": 13.74, "film's_density_g/cm³": 4.75}, "charge": "+1", "hydrogen_is": "H on metal", "metals_about_the_vacant_site_in_the_perfect_film": "InGaZn", "atoms_within_4_Å_of_the_defect_or_described_below,_by_their_numbers_in_this_cell,_xyz_in_Å": "the vacant site: 0.14 0.45 -0.15; H 167: 0.00 0.00 0.00; Zn 57: -0.29 -0.26 1.69; In 15: -0.14 -1.04 -1.43; O 88: 1.87 2.45 -0.02; O 121: 0.15 1.44 2.36; O 117: -2.20 -0.68 1.95; O 128: 0.20 -2.99 -0.77; O 155: 0.39 -0.15 -3.18; O 160: 0.38 -1.93 2.49; Ga 28: 0.91 3.66 -0.89; O 98: 0.23 3.11 -2.47; O 104: -1.76 -1.51 -2.66; In 19: 1.94 2.55 2.10; Zn 69: 0.66 -3.37 1.10; O 142: -0.69 4.33 -0.25", "atoms": [{"line": "O 1s of atom 128", "is": "the most changed O within 4 Å", "neighbours_(and_how_many_O_each_metal_has)": "Zn at 1.96 Å (4 O), Zn at 2.03 Å (4 O), In at 2.08 Å (3 O), Zn at 2.22 Å (5 O)", "from_the_defect_Å": 3.09, "in_the_perfect_film": "Zn at 1.98 Å (4 O), Zn at 2.04 Å (4 O), In at 2.07 Å (4 O), Zn at 2.15 Å (4 O)", "moved_from_there_Å": 0.1, "initial-state_shift_in_r²SCAN_eV": 0.53, "of_which_the_change_from_the_perfect_film_eV": -0.24, "shift_with_the_hole_eV": {"r²SCAN": 0.28, "LAK": 0.27, "HSE06": 0.28}}, {"line": "Zn 2p of atom 57", "is": "the nearest metal to an H on metal", "neighbours": "O at 1.88, 1.97 and 1.98 Å; H at 1.74 Å; nearest metal In at 2.99 Å", "from_the_defect_Å": 1.74, "in_the_perfect_film": "O at 1.92, 1.96, 1.99 and 2.04 Å; nearest metal In at 3.04 Å", "moved_from_there_Å": 0.13, "initial-state_shift_in_r²SCAN_eV": 0.59, "of_which_the_change_from_the_perfect_film_eV": 0.76, "shift_with_the_hole_eV": {"r²SCAN": 0.22, "LAK": 0.21, "HSE06": 0.24}}], "other_atoms_within_4_Å": {"columns": "the atom (and its neighbours), its distance from the defect in Å, its initial-state shift in r²SCAN, and the change in that from the perfect film, in eV", "rows": ["In 15 (3 O and 1 H, was 4 O) 1.77 0.86 0.43", "O 88 (InGaZn, was InGaZn2) 2.65 -0.26 0.07", "O 121 (InGaZn) 2.70 0.00 0.23", "O 117 (In3Zn) 3.02 0.00 0.00", "O 155 (In3Ga) 3.10 -0.21 0.09", "O 160 (In2Zn2) 3.17 0.30 0.02", "Ga 28 (4 O) 3.38 -0.03 0.33", "O 98 (InGaZn) 3.53 -0.26 0.23", "O 104 (InGa2) 3.53 0.15 0.07", "In 19 (5 O) 3.56 -0.71 0.11", "Zn 69 (4 O) 3.60 0.12 0.01", "O 142 (InGaZn) 3.97 -0.32 0.21"]}, "initial-state_shifts_in_r²SCAN_of_the_cell's_95_O": {"mean_change_from_the_perfect_film_of_the_9_within_4_Å_eV": 0.08, "greatest_eV": {"here": 1.12, "at_the_same_sites_in_the_perfect_film": 0.76}, "number_over_+0.8_eV": {"here": 1, "at_the_same_sites_in_the_perfect_film": 0}}, "rough_addition_to_the_shifts_beside_the_defect_if_it_were_alone,_with_no_background_or_free_carriers,_as_a_point_charge_in_the_film's_calculated_static_permittivity_eV": 0.31, "mean_seconds_for_one_hole_on_16_vCPUs,_with_the_last_two_starting_from_r²SCAN's_orbitals": {"the start in PBEsol": 250, "r²SCAN": 362, "LAK": 364, "HSE06": 2196}, "run_times": ["r²SCAN ground state, with core levels and field gradients, in VASP, 2 runs (168 atoms): 931 to 1,008 s each on 16 vCPUs (AMD EPYC, Intel Xeon).", "single points with a core hole in r²SCAN, then LAK, then HSE06, in VASP, 2 runs (168 atoms): 3,006 to 3,341 s each on 16 vCPUs (AMD EPYC, Intel Xeon).", "LAK ground state, with core levels and field gradients, in VASP (168 atoms): 1,114 s on 16 vCPUs (AMD EPYC).", "HSE06 ground state, with core levels and field gradients, in VASP (168 atoms): 3,830 s on 16 vCPUs (AMD EPYC)."]}